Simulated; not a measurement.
{"material": "amorphous SiO₂/largely crystalline HfO₂ with an oxide layer of 50% Nb and 50% Zr", "family": "dipole layers between amorphous silica and largely crystalline hafnia", "design": {"dopant": "Nb", "codopant": "Zr", "share": 50}, "added_cations_1e14_per_cm2": {"Nb": 3.63, "Zr": 3.63}, "method": "Learned potentials made this structure. NEP89 quenched the two films, and PET-MAD relaxed them, and then, with every mass set to 25 u, melted the middle of the stack at 5000 K, held it at 3200 K for 4.5 ps, cooled it to 1400 K in 9 ps and then to 100 K, and relaxed it. r²SCAN at 500 eV (PAW, Γ point, dipole correction) then relaxed it for up to 12 steps, towards 0.12 eV/Å. Atoms tagged 0 stayed where the potentials put them, and those tagged 2 moved as one body. The undoped stacks' and crystalline oxides' values were calculated beforehand in the DFT code, with the same PAW files. A threshold shift is the vacuum step of a blank, which is the same stack with a layer of HfO₂, less this stack's.", "check_against_measurements": "This method missed its check: for six elements, differences between mean shifts were 0.32 V off, where 0.25 was allowed and predicting no change gives 0.44. That supports a large change's direction, and not its size. The other quantities are unchecked. No measured shift was compared for Nb. No measured shift was compared for Zr.", "limits": "There is no silicon channel, gate metal or fixed charge, and the layer was put at the interface by hand. The potentials have no explicit long-range electrostatics. PET-MAD's energies favour large dipoles more than r²SCAN's do, so it probably exaggerates differences between layers. The slab's free faces can set its gap. The melt's height is fixed by an assumed volume for each oxide, which the added thickness mostly repeats.", "note": "This is one small glass. Its step scatters from glass to glass by 0.6 to 1.2 V, depending on the layer, so only the mean of many is a prediction. A state's shares are as the DFT code divides it among the atoms, and another division would give other shares.", "zero_of_the_shifts": "The blank only adds HfO₂ to HfO₂, which should shift nothing, yet its vacuum step lies 0.26 ± 0.05 V from that of the stack with no layer, for an unknown cause. So the zero of these shifts is unsure by about that much, and those from the blank were mostly more negative than the measured ones. This layer's mean shift is negative from the blank and positive from the stack with no layer, so the calculation doesn't show which way it moves a threshold.", "threshold_shift_of_all_cells_V": {"mean": -0.132, "standard_error": 0.067, "cells": 126, "mean_from_the_stack_with_no_layer": 0.133}, "r2SCAN": {"vacuum_step_hafnia_less_silica_eV": -1.897, "slab_gap_eV": 3.601, "highest_filled_state_shares": {"O": 0.96, "Si": 0.01, "Hf": 0.02, "Zr": 0.01, "Nb": 0.0}, "lowest_empty_state_shares": {"O": 0.33, "Si": 0.0, "Hf": 0.06, "Zr": 0.03, "Nb": 0.57}, "threshold_shift_V": -0.102, "largest_force_left_eV_per_angstrom": 0.116, "dopants": {"Nb": {"effective_coordination_number": 5.01, "oxygen_bond_angstrom": 1.935, "share_of_its_oxygens_on_Si": 0.11, "share_of_its_oxygens_on_Hf": 0.44}, "Zr": {"effective_coordination_number": 4.78, "oxygen_bond_angstrom": 2.054, "share_of_its_oxygens_on_Si": 0.28, "share_of_its_oxygens_on_Hf": 0.33}}, "Si_O_Si_bridges": 45, "oxygens_on_one_Si": 6, "O_O_bonds": 0}, "HSE06_on_that_structure": {"vacuum_step_hafnia_less_silica_eV": -2.024, "slab_gap_eV": 4.668}, "structure_from_the_learned_potentials": {"cell_angstrom": [10.5, 10.5, 29.0], "elements": "O O O O Si O O Si O O O Si O O Si O O Si O O O O O O O O O O Si O Si O Si O O Si O Si O O O O Si O Si O O Si O O Si Si Si O O Si O O O O O Si Si O Si Si O Si Si Si O O O O O O O O O O O Hf Hf O Hf Hf O O O O O O O O O O O O O Hf O Hf O Hf O O O Hf O O O O Hf O O O O O Hf O Hf O Hf Hf Hf Hf Hf Hf Hf Hf O O O Hf Hf O O Hf O O O Hf O Hf O O O O Zr O O O Zr O Zr Nb Nb Nb O O O Zr O O O O Nb O O O", "tags": "10111101010011110011001101001001100010001001010101010111000000010100100111211111222121211122212122222212121112221111221211211111212212222222111211111111111111111111111111", "positions_angstrom": [[1.097, 1.974, 9.555], [8.316, 8.392, 5.198], [5.519, 3.325, 11.055], [1.931, 0.831, 11.667], [1.562, 2.283, 11.077], [6.128, 1.279, 12.758], [6.318, 6.711, 5.02], [4.19, 3.506, 10.115], [1.421, 1.264, 5.273], [6.215, 0.951, 10.141], [6.534, 1.057, 5.698], [5.37, 5.598, 5.711], [4.011, 10.015, 9.913], [4.186, 4.941, 9.31], [8.874, 9.111, 11.233], [0.252, 2.884, 11.815], [9.181, 1.003, 5.34], [1.27, 0.757, 8.57], [7.925, 9.92, 12.252], [8.048, 2.478, 11.47], [0.269, 9.429, 5.474], [5.67, 9.144, 5.506], [9.151, 7.614, 11.881], [3.297, 7.512, 8.912], [2.613, 5.385, 7.314], [6.899, 6.273, 11.811], [7.86, 4.992, 7.876], [8.038, 2.604, 7.056], [5.834, 7.034, 12.792], [3.978, 0.631, 5.474], [2.709, 4.539, 5.93], [8.898, 6.172, 9.799], [2.823, 8.9, 9.713], [3.137, 3.019, 6.227], [5.168, 0.045, 7.772], [8.206, 8.943, 8.098], [1.533, 9.715, 9.083], [0.126, 0.5, 5.857], [1.202, 4.577, 5.338], [2.591, 0.856, 7.643], [2.819, 3.315, 11.013], [9.595, 8.329, 7.52], [6.825, 8.054, 5.781], [5.378, 8.412, 12.064], [2.78, 1.459, 6.142], [4.231, 2.196, 9.126], [8.992, 4.563, 5.536], [8.469, 6.227, 11.377], [10.44, 6.802, 5.546], [1.741, 7.003, 13.636], [10.389, 5.257, 6.018], [1.291, 9.849, 11.909], [3.793, 6.082, 8.155], [10.314, 9.852, 11.228], [9.476, 3.676, 9.67], [6.488, 2.025, 11.367], [3.939, 5.173, 5.042], [8.042, 10.459, 7.533], [7.034, 8.044, 7.41], [0.086, 0.824, 7.469], [4.993, 6.322, 7.112], [9.786, 8.22, 5.904], [7.77, 4.099, 6.526], [8.257, 8.991, 9.721], [9.235, 4.966, 8.745], [4.893, 0.696, 9.216], [6.305, 4.276, 5.868], [5.329, 0.082, 6.149], [9.328, 3.447, 11.278], [7.97, 1.132, 6.421], [10.423, 5.112, 7.653], [2.264, 8.694, 11.244], [4.744, 7.038, 20.271], [9.898, 3.535, 20.321], [5.821, 7.029, 23.926], [9.933, 6.961, 20.295], [4.719, 3.455, 20.347], [6.3, 9.992, 14.893], [4.76, 10.479, 20.237], [7.056, 9.373, 17.902], [8.583, 1.777, 22.164], [1.863, 8.774, 23.553], [4.45, 0.025, 22.453], [4.774, 1.82, 18.315], [9.697, 3.527, 22.453], [5.985, 5.246, 19.807], [5.862, 5.272, 21.97], [9.921, 5.17, 18.314], [9.397, 1.672, 14.214], [7.34, 5.037, 18.247], [8.263, 7.023, 23.979], [3.011, 0.025, 23.977], [3.334, 5.276, 22.165], [10.035, 1.873, 18.196], [0.57, 7.027, 23.925], [2.371, 1.325, 19.086], [5.821, 3.525, 23.928], [0.613, 8.773, 21.968], [3.011, 3.525, 23.981], [1.863, 5.275, 23.553], [8.262, 0.024, 23.977], [7.115, 8.774, 23.554], [7.372, 0.011, 20.133], [1.864, 1.773, 23.553], [1.775, 5.963, 18.0], [0.612, 5.276, 21.966], [10.235, 0.04, 20.18], [0.626, 8.618, 19.831], [7.239, 7.092, 19.683], [3.334, 1.776, 22.164], [8.585, 8.774, 22.164], [8.583, 5.276, 22.163], [8.591, 6.824, 18.171], [8.843, 0.449, 16.368], [1.928, 3.69, 19.985], [9.685, 8.661, 18.358], [8.262, 3.526, 23.98], [5.861, 1.767, 21.971], [3.438, 7.083, 18.591], [0.611, 1.766, 21.969], [3.417, 3.31, 18.646], [7.504, 1.848, 18.336], [7.114, 1.773, 23.555], [6.174, 8.83, 19.784], [3.685, 10.469, 18.425], [0.805, 5.4, 19.865], [0.694, 1.925, 19.866], [8.566, 3.528, 18.727], [4.448, 3.526, 22.457], [6.134, 1.766, 19.872], [3.011, 7.024, 23.978], [5.862, 8.773, 21.97], [2.016, 7.004, 20.175], [9.7, 0.026, 22.451], [7.114, 5.275, 23.555], [3.334, 8.775, 22.163], [0.571, 3.527, 23.922], [4.449, 7.027, 22.454], [5.821, 0.026, 23.926], [0.57, 0.025, 23.925], [1.317, 1.122, 15.659], [8.601, 0.031, 18.413], [7.213, 3.528, 20.23], [9.7, 7.026, 22.451], [4.472, 6.114, 13.117], [4.157, 7.05, 16.356], [2.374, 5.249, 15.354], [2.254, 9.029, 18.724], [5.953, 8.23, 16.132], [9.089, 4.874, 12.029], [3.75, 10.463, 16.454], [9.978, 3.664, 16.139], [8.149, 0.041, 14.172], [3.521, 0.585, 13.712], [5.134, 10.03, 13.202], [10.126, 1.804, 15.91], [2.538, 10.218, 15.053], [3.35, 6.765, 14.496], [4.787, 8.633, 18.249], [9.08, 8.935, 14.557], [7.458, 7.148, 16.651], [0.244, 7.91, 14.702], [4.372, 5.172, 18.502], [1.556, 8.738, 15.884], [6.308, 7.369, 14.304], [1.979, 3.426, 17.26], [0.991, 4.938, 16.544], [3.825, 8.678, 14.363], [1.154, 9.625, 13.501], [10.332, 6.41, 15.962]]}, "structure_after_r2SCAN": {"cell_angstrom": [10.5, 10.5, 29.0], "elements": "O O O O Si O O Si O O O Si O O Si O O Si O O O O O O O O O O Si O Si O Si O O Si O Si O O O O Si O Si O O Si O O Si Si Si O O Si O O O O O Si Si O Si Si O Si Si Si O O O O O O O O O O O Hf Hf O Hf Hf O O O O O O O O O O O O O Hf O Hf O Hf O O O Hf O O O O Hf O O O O O Hf O Hf O Hf Hf Hf Hf Hf Hf Hf Hf O O O Hf Hf O O Hf O O O Hf O Hf O O O O Zr O O O Zr O Zr Nb Nb Nb O O O Zr O O O O Nb O O O", "tags": "10111101010011110011001101001001100010001001010101010111000000010100100111211111222121211122212122222212121112221111221211211111212212222222111211111111111111111111111111", "positions_angstrom": [[1.117, 1.941, 9.593], [8.316, 8.392, 5.198], [5.549, 3.354, 11.004], [1.907, 0.811, 11.758], [1.582, 2.253, 11.112], [6.076, 1.258, 12.64], [6.318, 6.711, 5.02], [4.189, 3.512, 10.112], [1.421, 1.264, 5.273], [6.242, 0.979, 10.069], [6.534, 1.057, 5.698], [5.37, 5.598, 5.711], [3.99, 10.046, 9.901], [4.16, 4.948, 9.322], [8.859, 9.07, 11.245], [0.265, 2.87, 11.82], [9.181, 1.003, 5.34], [1.27, 0.757, 8.57], [7.865, 9.799, 12.311], [8.06, 2.47, 11.467], [0.269, 9.429, 5.474], [5.67, 9.144, 5.506], [9.149, 7.572, 11.852], [3.299, 7.525, 8.886], [2.613, 5.385, 7.314], [6.945, 6.12, 11.572], [7.86, 4.992, 7.876], [8.038, 2.604, 7.056], [5.929, 6.932, 12.544], [3.978, 0.631, 5.474], [2.709, 4.539, 5.93], [9.012, 6.196, 9.761], [2.824, 8.908, 9.687], [3.137, 3.019, 6.227], [5.168, 0.045, 7.772], [8.206, 8.943, 8.098], [1.514, 9.715, 9.079], [0.126, 0.5, 5.857], [1.202, 4.577, 5.338], [2.591, 0.856, 7.643], [2.845, 3.277, 11.045], [9.595, 8.329, 7.52], [6.825, 8.054, 5.781], [5.497, 8.287, 11.756], [2.78, 1.459, 6.142], [4.219, 2.209, 9.117], [8.992, 4.563, 5.536], [8.536, 6.18, 11.31], [10.44, 6.802, 5.546], [1.858, 6.728, 13.321], [10.389, 5.257, 6.018], [1.314, 9.802, 11.933], [3.793, 6.082, 8.155], [10.288, 9.831, 11.352], [9.464, 3.666, 9.66], [6.493, 2.042, 11.31], [3.939, 5.173, 5.042], [8.042, 10.459, 7.533], [7.034, 8.044, 7.41], [0.086, 0.824, 7.469], [4.993, 6.322, 7.112], [9.786, 8.22, 5.904], [7.77, 4.099, 6.526], [8.268, 9.004, 9.728], [9.235, 4.966, 8.745], [4.886, 0.714, 9.2], [6.305, 4.276, 5.868], [5.329, 0.082, 6.149], [9.348, 3.424, 11.265], [7.97, 1.132, 6.421], [10.423, 5.112, 7.653], [2.257, 8.678, 11.205], [5.209, 6.687, 20.069], [10.344, 3.151, 20.138], [6.289, 6.654, 23.727], [10.41, 6.591, 20.137], [5.146, 3.071, 20.131], [6.61, 9.854, 14.844], [5.196, 10.117, 20.029], [7.501, 9.0, 17.719], [9.051, 1.403, 21.965], [2.331, 8.4, 23.353], [4.918, -0.349, 22.254], [5.214, 1.456, 18.096], [10.165, 3.153, 22.254], [6.465, 4.929, 19.572], [6.33, 4.897, 21.771], [10.362, 4.779, 18.158], [9.826, 1.302, 14.145], [7.799, 4.663, 17.988], [8.731, 6.649, 23.779], [3.479, -0.35, 23.778], [3.802, 4.901, 21.966], [10.477, 1.529, 18.027], [1.038, 6.652, 23.725], [2.796, 1.004, 18.808], [6.289, 3.15, 23.729], [1.081, 8.399, 21.768], [3.479, 3.15, 23.781], [2.331, 4.9, 23.353], [8.73, -0.35, 23.778], [7.583, 8.399, 23.355], [7.808, -0.376, 19.97], [2.331, 1.398, 23.354], [2.145, 5.699, 17.823], [1.079, 4.901, 21.767], [10.688, -0.334, 19.983], [1.053, 8.233, 19.632], [7.693, 6.714, 19.401], [3.802, 1.402, 21.965], [9.053, 8.4, 21.964], [9.051, 4.901, 21.963], [8.998, 6.449, 17.705], [9.263, 0.104, 16.27], [2.372, 3.328, 19.77], [10.099, 8.27, 18.172], [8.73, 3.152, 23.781], [6.329, 1.392, 21.771], [3.858, 6.735, 18.389], [1.079, 1.392, 21.769], [3.871, 2.957, 18.45], [7.952, 1.466, 18.182], [7.582, 1.399, 23.355], [6.623, 8.424, 19.578], [4.109, 10.11, 18.227], [1.252, 5.056, 19.693], [1.148, 1.567, 19.681], [9.001, 3.164, 18.547], [4.916, 3.152, 22.258], [6.558, 1.4, 19.669], [3.479, 6.65, 23.779], [6.33, 8.398, 21.771], [2.491, 6.642, 20.005], [10.168, -0.349, 22.252], [7.582, 4.9, 23.356], [3.802, 8.4, 21.964], [1.039, 3.152, 23.723], [4.917, 6.652, 22.254], [6.289, -0.348, 23.727], [1.038, -0.349, 23.725], [1.715, 0.71, 15.688], [9.032, -0.368, 18.295], [7.637, 3.195, 20.018], [10.168, 6.651, 22.252], [4.617, 6.009, 12.97], [4.462, 6.752, 16.112], [2.445, 5.09, 15.118], [2.683, 8.679, 18.536], [6.214, 7.972, 15.928], [9.16, 4.86, 12.014], [4.148, 10.001, 16.261], [10.314, 3.336, 16.012], [8.507, -0.271, 14.258], [3.805, 0.293, 13.559], [5.574, 9.838, 13.02], [10.55, 1.473, 15.833], [2.904, 9.883, 14.847], [3.454, 6.649, 14.321], [5.217, 8.27, 18.045], [9.329, 8.552, 14.484], [7.628, 6.755, 16.389], [0.504, 7.525, 14.57], [4.811, 4.83, 18.298], [2.123, 8.103, 15.546], [6.551, 7.374, 13.972], [2.387, 3.198, 17.049], [1.289, 4.623, 16.446], [4.166, 8.448, 14.074], [1.297, 9.444, 13.518], [10.451, 6.204, 16.017]]}, "run_times": ["melt and quench of 2 cells with the learned potential PET-MAD, 64 runs (170 atoms): 2,002 to 7,638 s each on 4 vCPUs (AMD EPYC, Intel Xeon).", "r²SCAN relaxation, 128 runs (170 atoms): 120 to 1,322 s each on 16 vCPUs (AMD EPYC, Intel Xeon).", "HSE06 single point, 4 runs (170 atoms): 693 to 792 s each on 16 vCPUs (AMD EPYC)."]}